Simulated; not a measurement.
{"formula": "Ca4Ag2AuIn", "space_group": "R-3m", "property": "electric field gradients and quadrupole couplings", "method": {"name": "r²SCAN", "program": "dft", "known_error": "These runs use's own PAW data, which differ from the ground state's."}, "notes": ["The gradients are for atoms at rest. Vzz is the tensor's principal value of largest size. A coupling is the size of eQVzz/h, for the isotope's tabulated quadrupole moment Q (Stone, IAEA, INDC(NDS)-0833, 2021). A site's number counts its element's sites in the structure's order.", "Spin–orbit coupling is left out, which can move the gradients at and beside Au and In. In our tests it moved some heavy elements' by next to nothing, and Bi's in Bi₂Se₃ by over half."], "caution": "Some of these results are doubtful; see the notes after them.", "structure": {"cell": {"a": 5.238, "c": 25.595}, "sites": [["Ca", "6c", 0, 0, 0.1199], ["Ca", "6c", 0, 0, 0.3712], ["Ag", "6c", 0, 0, 0.2441], ["Au", "3a", 0, 0, 0], ["In", "3b", 0, 0, 0.5]], "relaxed_in": "r²SCAN", "starting_structure": "a calculated one from the Alexandria database"}, "values": {"sites": {"Ca1": {"Vzz_1e21_V_per_m2": 0.68, "asymmetry": 0.0, "isotope": "43Ca", "quadrupole_coupling_size_MHz": 0.668, "highest_NQR_line_MHz": 0.143}, "Ca2": {"Vzz_1e21_V_per_m2": -0.89, "asymmetry": 0.0, "isotope": "43Ca", "quadrupole_coupling_size_MHz": 0.882, "highest_NQR_line_MHz": 0.189}, "Ag": {"Vzz_1e21_V_per_m2": null}, "Au": {"Vzz_1e21_V_per_m2": 5.29, "asymmetry": 0.0, "Vzz_axis": "along c (towards a neighbouring Ca)", "isotope": "197Au", "quadrupole_coupling_size_MHz": 69.9, "highest_NQR_line_MHz": 35.0}, "In": {"Vzz_1e21_V_per_m2": -1.48, "asymmetry": 0.0, "isotope": "115In", "quadrupole_coupling_size_MHz": 27.7, "highest_NQR_line_MHz": 4.61}}}, "ground_state": {"method": "r²SCAN", "program": "dft", "energy_above_hull_meV_per_atom": 20, "magnetic_order": "none"}, "notes_on_the_results": {"notes": ["In 10²¹ V/m², Vzz comes out as −0.04 (asymmetry 0.00) at Ag. That isn't given as a value, since it changes much with the k-points.", "By Löwdin's projections in the DFT code, Au's d orbitals hold 9.71 electrons, and dxy + dx²−y² − (dxz + dyz)/2 − dz² is 0.00, with z along the axis of Vzz. These counts move charge from anions to cations, so they compare only between sites with like neighbours, and to about 0.03 electron. A positive imbalance makes Vzz more positive, but uneven p orbitals, which aren't counted, often outweigh it.", "The gradient at Au is less sure than the known error says. Those of linear gold(I) were 11 to 38% too small, and those of square-planar gold(III) up to 1.9 mm/s off, most of all where the measured one is near zero.", "At Ca1, Ca2 and In, a coarser mesh of k-points may change the gradient by up to a quarter, or by 0.04 × 10²¹ V/m² where it is small."]}, "run_times": {"this_property": ["r²SCAN single point with electric field gradients (8 atoms, 2,048 k-points): 68 s on 4 vCPUs (Intel Xeon).", "r²SCAN single point with electric field gradients on a coarser k-mesh as a check (8 atoms, 864 k-points): 36 s on 4 vCPUs (Intel Xeon).", "r²SCAN single point (8 atoms, 500 k-points): 19 s on 4 vCPUs (AMD EPYC).", "Together these used 8.2 vCPU-minutes."]}}